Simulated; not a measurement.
{"series": "The (011) twin boundary in monoclinic crystals", "what_changes": "the crystal", "about": "These values are gathered from the members' own records, and the series may have further members that aren't given here. A pair of members is compared in the methods that have both. The methods disagree on it if two put it in opposite orders, each by more than any stated margin, and it's otherwise too close to tell if one is within that margin. Signs are counted likewise. A percentage is null where the mean size is within the margin. Agreement between methods doesn't show that they're right.", "quantities": [{"quantity": "the boundary's energy, in J/m²"}, {"quantity": "the work of separation, in J/m²"}, {"quantity": "the excess volume, in Å³/Å²", "methods_and_checks": [{"for": ["HfO2"], "about": "DFT at 0 K in the DFT code, on the lowest form that a search with potentials found, but for any that was set aside. r²SCAN relaxed it, and HSE06 and PBEsol are single points, scaled to their own bulk volumes. The boundary has the crystal's own composition. The parted faces keep the boundary's repeat, with no larger reconstruction, and may keep part of the boundary. A larger repeat or a further search may find a weaker cut. Too few measurements could be compared to pass or fail our energies of oxides' boundaries. The mean error of r²SCAN was 0.83 J/m² for 2 loosely measured polycrystals, MgO and Al₂O₃ (45% of their size). Two or three ordered boundaries stood for each."}, {"for": ["ZrO2"], "about": "DFT at 0 K in the DFT code, on the lowest form that a search with potentials found, but for any that was set aside. r²SCAN relaxed it, and HSE06 and PBEsol are single points, scaled to their own bulk volumes. The boundary has the crystal's own composition. The parted faces keep the boundary's repeat, or a small multiple of it, with no larger reconstruction, and may keep part of the boundary. A larger repeat or a further search may find a weaker cut. Too few measurements could be compared to pass or fail our energies of oxides' boundaries. The mean error of r²SCAN was 0.83 J/m² for 2 loosely measured polycrystals, MgO and Al₂O₃ (45% of their size). Two or three ordered boundaries stood for each."}], "members": [{"member": "HfO2", "note": "The grains are distorted even in their middles (an atom's neighbours lie up to 0.22 Å from their places), so the two boundaries interact. ", "r²SCAN": -0.14}, {"member": "ZrO2", "note": "The grains are distorted even in their middles (an atom's neighbours lie up to 0.28 Å from their places), so the two boundaries interact. ", "r²SCAN": -0.15}]}]}